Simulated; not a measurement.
{"formula": "Nb3V3Ir2", "space_group": "R32", "property": "plasma frequency and Fermi velocity", "method": {"name": "r²SCAN", "program": "The DFT code and BoltzTraP2 26.3.1", "known_error": "In our tests on 28 metals, its plasma frequencies missed the measured ones by 13% in the median and were mostly too high, most of all in the magnets Fe and FeSn, at 1.7 and 2.6 times the measured."}, "notes": ["BoltzTraP2 interpolated the bands from 462 irreducible k-points. The sums over the Fermi surface are at 300 K, without spin–orbit coupling. The plasma frequency is Drude's, unscreened. All electrons are taken to have one mean free path λ, which isn't calculated. Correlations that make electrons heavier are left out."], "structure": {"cell": {"a": 7.019, "c": 8.614}, "sites": [["Nb", "9d", 0.7472, 0, 0], ["V", "9e", 0.2463, 0, 0.5], ["Ir", "6c", 0, 0, 0.2539]], "relaxed_in": "r²SCAN", "starting_structure": "a calculated one from the Materials Project"}, "values": {"plasma_frequency_eV": 3.91, "rms_fermi_velocity_1e5_m_per_s": 4.22, "resistivity_times_mean_free_path_1e-16_ohm_m2": 14.1, "lowest_plasma_frequency_eV": 3.91, "highest_plasma_frequency_eV": 3.93, "resistivity_times_mean_free_path_along_best_axis_1e-16_ohm_m2": 14.1, "resistivity_times_mean_free_path_along_worst_axis_1e-16_ohm_m2": 14.2}, "ground_state": {"method": "r²SCAN", "program": "dft", "energy_above_hull_meV_per_atom": 48, "magnetic_order": "none"}, "notes_on_the_results": {"notes": ["The plasma frequency is 3.91 eV in the ab plane and 3.93 along c, with a root mean square of 3.91. On their own k-mesh, these sums have 0.50 states per eV and atom at the Fermi level.", "The resistivity times λ is 14.1 × 10⁻¹⁶ Ω m² in the ab plane and 14.2 along c, with a harmonic mean of 14.1."]}, "run_times": {"this_property": ["r²SCAN single point with band energies (8 atoms, 500 k-points, bands at 88 k-points): 24 s on 4 vCPUs (AMD EPYC).", "r²SCAN single point with band energies, 4 runs (8 atoms, 500 k-points): from 12 s (bands at 213 k-points) to 19 s (bands at 320 k-points) on 16 vCPUs (AMD EPYC), summing to 66 s.", "BoltzTraP2, band interpolation and Boltzmann transport, 3 runs (8 atoms, 7 bands): from 4 s (88 irreducible k-points) to 5 s (462 irreducible k-points) on 4 vCPUs (AMD EPYC), summing to 14 s.", "Together these used 20 vCPU-minutes."]}}